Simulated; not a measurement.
{"formula": "Ba3Fe2InO8", "space_group": "P-3m1", "property": "Bader charges", "method": {"name": "r²SCAN+U (U = 2.5 eV on Fe), with Bader's analysis of the density", "program": "our DFT code", "known_error": "In our tests on over 100 crystals, our DFT code's and VASP's mean charges of an element differed by 0.01 e in the median, and by about 0.3 e at most, in perchlorates, where our DFT code's match a calculation with all the electrons."}, "notes": ["Sites are numbered by element in the order of the structure's list, and are given only where an element's atoms differ by 0.05 e or more.", "A Bader charge is not an oxidation state: in a salt it's usually smaller, and in an alloy it also counts how the atoms share the space.", "Our own script averages the atoms' charges, and gives any maximum of the density on a bond between two like atoms of a non-metal or metalloid to those atoms.", "The remaining notes are on the crystal's structure and ground state.", "In our tests on oxides, the gap in r²SCAN with a U missed measured ones by 0.5 eV on average, and was about as often too wide as too narrow.", "r²SCAN+U can choose the wrong magnetic order, or give one to a crystal that really has none."], "caution": "The crystal's structure or ground state is in some doubt; see the notes after the results.", "structure": {"cell": {"a": 5.861, "c": 7.47}, "sites": [["Ba", "1a", 0, 0, 0], ["Ba", "2d", "1/3", "2/3", 0.3448], ["Fe", "2d", "1/3", "2/3", 0.7815], ["In", "1b", 0, 0, 0.5], ["O", "2d", "1/3", "2/3", 0.0176], ["O", "6i", 0.1666, 0.8334, 0.6782]], "relaxed_in": "r²SCAN+U (U = 2.5 eV on Fe)", "starting_structure": "a calculated one from the Alexandria database"}, "values": {"mean_charges_e": {"Ba": 1.6, "Fe": 1.76, "In": 1.96, "O": -1.28}, "charges_of_unlike_sites_e": {"Ba1": 1.65, "Ba2": 1.57, "O1": -1.22, "O2": -1.31}, "mean_basin_volumes_Å3": {"Ba": 23.7, "Fe": 9.1, "In": 11.1, "O": 15.2}}, "ground_state": {"method": "r²SCAN+U", "program": "our DFT code", "energy_above_hull_meV_per_atom": 74, "magnetic_order": "antiferromagnetic"}, "notes_on_the_results": {"notes": ["The remaining notes are on the crystal's structure and ground state.", "In its magnetic order, a distortion strains the crystal by up to 1.1% and shifts atoms by up to 0.07 Å, which is averaged out in the structure that is given."]}, "run_times": {"this_property": ["Our DFT code, r²SCAN+U single point with Bader charges (28 atoms, 288 k-points, spin-polarised): 3.2 min on 16 vCPUs (AMD EPYC)."]}}